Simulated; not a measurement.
{"formula": "AlTaO4", "space_group": "Pbcn", "property": "barrier to an ion's migration", "of": {"ion": "Al", "charge": 3, "mechanism": "vacancy", "path": "the easiest that leads in all three directions"}, "method": {"name": "r²SCAN in a supercell, on paths from nudged elastic bands in the learned potential PET-MAD", "program": "The DFT code, with UPET 0.3.1 and ASE 3.30 for the paths"}, "notes": ["The barrier is the least energy, above the lowest form of one isolated vacancy, at which the hops that were found join into one network in three directions. The energy to make the vacancy, its binding to other defects, and zero-point motion are left out.", "The supercell has 96 atoms and repeats every 9.5 Å, with the crystal's lattice held. The vacancy is made by removing Al³⁺, against a uniform background charge, so no polaron goes with it. A real vacancy may take a lower charge than that.", "The potential's own values and the size corrections come from structures that the learned potential PET-MAD relaxed and DFT didn't. The potential was trained on r²SCAN, and has no notion of charge.", "Each energy has its own size correction, for the strain between the defect and its periodic copies, which the potential finds in a cell of 288 atoms. By a sum over point charges, the charge's interaction with its copies makes the barrier too high by about 0.5 eV divided by the static permittivity, which wasn't calculated.", "Fixed settings of the search for hops, unless a run says otherwise: BFGS relaxes the defect's forms to 0.015 eV/Å or for 150 steps, whichever comes first. A band starts with 5 to 9 images between its ends, and has springs of 1 eV/Å² and the improved tangent. FIRE moves it to 0.3 eV/Å or for 25 steps, and then, with its top image climbing and looser limits for the others, to 0.04 eV/Å or for 80 steps. A band that passes a resting place is split there. A top image that hasn't settled is then moved on its own, by BFGS. A hop is given up if its ends relax to other places, if over 0.12 eV/Å is left on its top image, or if an atom jumps over 2.2 Å between images. In a larger cell BFGS relaxes each form and saddle to 0.01 eV/Å or for 110 steps, with a saddle kept from moving along its band. Any band still running 120 minutes into the search is stopped, and so is any relaxation at 180 minutes.", "Fixed settings of DFT's correction of a hop: it takes up to 10 quasi-Newton steps, which start from the potential's force constants and move no atom over 0.2 Å. They end once the next is predicted to change the energy by under 0.02 eV, or 0.06 after the last that is allowed, and that change is added. A saddle whose first forces reach 0.15 eV/Å (rms) is also tested by a step off it, if any step is left.", "The values leave out spin–orbit coupling.", "The remaining notes are on the crystal's structure and ground state.", "In a wide-gap oxide of Ti, V, Nb, Ta, Mo or W, the gap in r²SCAN is typically 0 to 15% below the measured edge of absorption, by our tests."], "caution": "Some of these results are doubtful; see the notes after them.", "structure": {"cell": {"a": 4.473, "b": 11.286, "c": 4.759}, "sites": [["Al", "4c", 0, 0.0651, 0.25], ["Ta", "4c", 0, 0.3319, 0.25], ["O", "8d", 0.2261, 0.1873, 0.081], ["O", "8d", 0.2329, 0.0573, 0.5771]], "relaxed_in": "r²SCAN", "starting_structure": "a measured one from the Crystallography Open Database"}, "values": {"barrier_in_all_three_directions_eV": 5.12, "hops_calculated_in_DFT": [{"between": "two Al sites", "length_Å": 5.3, "saddle_above_the_lowest_form_eV": 5.12}, {"between": "two Al sites", "length_Å": 6.07, "direction": "along ⟨110⟩", "saddle_above_the_lowest_form_eV": 5.78}], "neighbours_of_the_moving_ion": {"at_the_limiting_saddle": "4 O at 1.69 to 1.86 Å", "nearest_other_atom_there": "O at 2.34 Å", "nearest_O_there_had_they_not_moved": "1.49 to 2.35 Å", "nearest_O_when_it_is_on_its_lattice_site": "6 at 1.88 to 1.92 Å"}, "size_correction_in_the_barrier_eV": 0.12, "by_the_learned_potential_alone": {"barrier_in_all_three_directions_eV": 4.71, "energies_along_the_limiting_hop_without_size_correction_eV": [0.0, 0.58, 1.85, 2.45, 1.77, 3.61, 4.59, 3.94, 3.21, 4.22, 3.4, 1.44, 0.02], "limiting_hop_bows_by_Å": 1.8}}, "ground_state": {"method": "r²SCAN", "program": "dft", "energy_above_hull_meV_per_atom": 0, "magnetic_order": "none"}, "notes_on_the_results": {"notes": ["The path also needs 1 other kind of hop, with a lower saddle, which this calculation left to the potential.", "In the potential, and before any correction for the cell's size, the limiting hop has a resting place on the way, 1.37 eV below the saddle.", "On the potential's vacancy and saddle, r²SCAN found forces of 0.51 eV/Å (rms). Relaxing them in r²SCAN moved atoms by up to 0.04 Å. That took 4 steps for the vacancy and 4 steps for the saddle.", "The easiest path, which crosses the crystal along c, takes 1.79 eV, by a calculation that rests partly on structures which only the potential relaxed.", "The potential's own barrier is rough, as any over 3 eV is, since a potential learns few cells that are so squeezed.", "In the supercell the potential has 1.68 eV for the saddle that limits its own easiest path, and on the same structures, with no atom moved, a second potential, PET-OMat, has 1.82 eV.", "The search follows a limited number of forms and hops, and can miss a lower path. Of 6 candidate hops, 4 were followed to a saddle."]}, "run_times": {"this_property": ["The learned potential PET-MAD, relaxations and nudged elastic bands for a vacancy's hops (95 atoms, at least 4 paths, minima and saddles relaxed again with 287 atoms): 37 min on 16 vCPUs (AMD EPYC).", "The learned potential PET-MAD, finite-difference Hessian to precondition DFT's steps, 3 runs (95 atoms): 97 s to 1.9 min each on 4 vCPUs (AMD EPYC), summing to 5.4 min.", "r²SCAN single point, 19 runs (95 atoms, 1 k-point, charged cell): 15 to 51 s each on 4 vCPUs, summing to 6.7 min.", "Together these used 11 vCPU-hours."]}}